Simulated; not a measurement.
{"material": "amorphous Ta₆₉La₃₁ oxide", "family": "optical oxide films and glasses", "design": {"base": "Ta", "second": "La", "second_percent": 31, "third": null, "third_percent": 0, "fourth": null, "fourth_percent": 0}, "nominal_atomic_percent": {"La": 9.72, "O": 68.65, "Ta": 21.63}, "method": "One cell of this glass, which learned potentials quenched from the melt and DFT then relaxed. One cell's values scatter about the glass's. Springs kept the hot anions from pairing. So fast a quench leaves more disorder than a real glass has, and the composition may really crystallise or unmix. VASP then calculated the cells in r²SCAN+rVV10 at one k-point, without spin. A cell counts as relaxed if no force is over 0.15 eV/Å. A learned potential proposes how the ions follow a strain or a field, and directions in which it slides are pinned. That can leave one cell's modulus a fifth too high. The moduli are Voigt's averages, an upper bound. Neighbours are counted within 1.32 times the cation's usual distance to its three nearest anions, and their means are over the cations. The mean bond length averages each kind of bond's median. The formation energy is from the elements' crystals and molecules, whose runs had their own cutoff and k-meshes, with no correction. The electrons' responses are plain r²SCAN's. The spectrum is of independent electrons on a finer mesh, with the empty bands raised by HSE06's shift. Tauc's line is fitted where α is 30,000 to 200,000 per cm, and no gap is given where it ends well below the cells' lowest transitions. The index is at 633 nm, from ε∞ in a finite field, with that spectrum's dispersion.", "check_against_measurements": {"summary": "Against measurements on dense films and bulk glasses of oxides and oxynitrides, this method's mean error, and its root-mean-square error in a change, were: density 1% low and 5% (45 cases); Young's modulus 18% low and 21% (29 cases); index 1% high and 3% (34 cases); dielectric constant κ 3% low and 37% (76 cases); Tauc gap 13% low and 23% (31 cases, and 1 with no value). Over amorphous materials of all sorts, they were 1% high and 2% for 50 bond lengths, and 1% high and 13% for 53 coordination numbers. No formation energy or thermal conductivity was compared.", "properties": {"density": {"bar": "met", "least_change_taken_as_resolved": "12%"}, "Young's modulus": {"bar": "missed, with an error in a change of 21% (23% among films), against a bar of 11% and 64% for predicting no change", "least_change_taken_as_resolved": "26%"}, "refractive index": {"bar": "missed, with an error in a change of 4.1% among films, against a bar of 3.5% and 19% for predicting no change", "least_change_taken_as_resolved": "7%"}, "dielectric constant κ": {"bar": "missed, with an error in a change of 37% (45% among films), against a bar of 15% and 90% for predicting no change", "least_change_taken_as_resolved": "57%"}, "Tauc gap": {"bar": "missed, with an error in a change of 23%, against a bar of 9% and 39% for predicting no change", "least_change_taken_as_resolved": "26%"}, "mean bond length": {"bar": "missed, with an error in a change of 2.7% among films, against a bar of 2% and 22% for predicting no change", "least_change_taken_as_resolved": "4%"}, "mean coordination number": {"bar": "missed, with an error in a change of 13% (15% among films), against a bar of 10% and 69% for predicting no change", "least_change_taken_as_resolved": "17%"}}}, "known_limit": "In the comparison with measurements, five of nine films with much La or Zr had a calculated κ of 1.6 to 1.8 times the measured one, though two of LaLuO₃ had a third too little. So a rise in κ that comes from adding either may not be real.", "atoms_in_the_cell": {"La": 10, "O": 70, "Ta": 22}, "density_g_per_cm3": 7.565, "mean_coordination": 6.281, "mean_bond_length_angstrom": 2.163, "formation_energy_ev_per_atom": -3.301, "static_dielectric_constant": 21.497, "refractive_index": 2.096, "tauc_gap_ev": 4.893, "electronic_dielectric_constant": 4.232, "hse06_gap_between_levels_at_gamma_ev": 4.799, "failures": ["It gave no elastic constants. They came out unstable, which this method's noise can cause."], "structure_from_the_learned_potential": {"cubic_cell_side_angstrom": 11.324, "positions_angstrom": {"La": [[5.036, 6.229, 9.203], [2.615, 1.411, 4.872], [1.396, 7.828, 10.586], [6.516, 0.897, 0.278], [11.05, 2.082, 10.234], [3.967, 9.011, 3.088], [9.67, 0.467, 4.222], [2.569, 5.409, 4.689], [8.834, 7.61, 8.374], [7.921, 5.02, 4.998]], "O": [[8.391, 1.691, 8.285], [3.938, 10.319, 7.873], [3.246, 7.857, 9.151], [3.961, 8.521, 5.449], [4.739, 7.573, 0.313], [7.638, 0.675, 5.468], [0.152, 9.861, 3.098], [3.823, 4.206, 8.4], [6.165, 9.257, 4.522], [5.124, 6.036, 5.181], [2.743, 10.964, 3.112], [4.508, 10.876, 10.571], [5.281, 7.841, 7.476], [5.022, 1.368, 7.004], [0.681, 1.285, 3.236], [8.109, 7.821, 1.537], [0.032, 7.101, 8.673], [3.745, 3.434, 4.293], [1.502, 9.009, 7.247], [9.394, 9.557, 9.802], [5.404, 2.082, 9.775], [6.72, 3.101, 4.112], [3.31, 4.144, 1.825], [6.004, 9.139, 2.007], [10.421, 1.845, 5.871], [8.987, 9.394, 4.413], [0.263, 6.099, 0.744], [10.316, 7.839, 6.225], [7.073, 4.744, 9.335], [4.62, 4.49, 10.939], [10.503, 0.228, 8.343], [11.298, 3.389, 0.859], [5.025, 1.272, 4.294], [2.595, 6.707, 6.882], [4.939, 1.85, 1.652], [1.136, 7.661, 4.819], [7.316, 3.143, 0.577], [6.89, 3.406, 6.731], [3.69, 6.707, 2.705], [7.321, 7.118, 3.996], [6.829, 7.764, 9.75], [8.542, 10.423, 2.135], [8.874, 0.554, 10.71], [9.215, 3.681, 9.978], [5.66, 4.806, 2.467], [2.001, 3.498, 10.701], [10.543, 8.599, 0.555], [6.638, 11.19, 8.961], [9.13, 4.981, 1.721], [8.414, 9.755, 7.44], [11.194, 10.33, 5.69], [0.904, 4.536, 2.856], [2.219, 9.71, 0.689], [0.176, 3.055, 8.207], [10.028, 4.155, 4.432], [10.214, 7.298, 3.125], [1.831, 0.644, 6.924], [1.373, 10.425, 9.433], [3.073, 1.303, 9.371], [9.323, 4.426, 7.126], [2.659, 6.032, 0.26], [1.512, 3.292, 5.599], [7.428, 6.773, 6.59], [9.449, 2.162, 2.576], [9.093, 6.38, 10.865], [6.556, 5.988, 0.427], [0.344, 5.408, 6.217], [7.329, 9.874, 11.289], [1.928, 0.993, 0.559], [10.919, 11.262, 0.795]], "Ta": [[5.946, 7.568, 5.64], [2.624, 11.057, 10.688], [3.459, 8.536, 7.334], [6.603, 8.125, 0.257], [7.563, 8.856, 3.256], [4.89, 0.46, 8.661], [10.334, 3.738, 2.602], [0.617, 10.754, 7.379], [4.5, 5.766, 1.245], [1.608, 4.552, 1.012], [3.74, 3.189, 9.861], [9.354, 10.252, 0.39], [7.931, 4.674, 11.179], [10.85, 8.563, 4.442], [9.934, 6.913, 1.194], [0.676, 7.072, 6.904], [6.289, 1.833, 5.591], [8.626, 11.022, 8.712], [1.142, 11.224, 2.12], [5.069, 3.083, 3.012], [8.155, 3.514, 8.245], [11.16, 3.433, 6.436]]}}, "structure_relaxed_by_dft": {"cubic_cell_side_angstrom": 11.252, "positions_angstrom": {"La": [[4.96, 6.194, 9.129], [2.459, 1.516, 4.898], [1.361, 7.788, 10.569], [6.541, 0.898, 0.31], [10.975, 2.034, 10.164], [3.919, 9.09, 3.065], [9.588, 0.518, 4.27], [2.644, 5.47, 4.642], [8.777, 7.537, 8.286], [7.864, 4.963, 4.854]], "O": [[8.341, 1.634, 8.084], [3.968, 10.211, 7.826], [3.191, 7.804, 9.08], [3.921, 8.405, 5.371], [4.689, 7.558, 0.235], [7.55, 0.682, 5.414], [0.038, 9.91, 3.049], [3.81, 4.172, 8.348], [6.111, 9.231, 4.488], [5.116, 5.928, 5.124], [2.579, 10.987, 3.215], [4.523, 10.78, 10.524], [5.257, 7.771, 7.394], [4.955, 1.357, 6.956], [0.531, 1.504, 3.071], [8.058, 7.788, 1.524], [0.041, 7.011, 8.648], [3.721, 3.425, 4.284], [1.484, 8.963, 7.194], [9.383, 9.443, 9.713], [5.439, 2.083, 9.7], [6.641, 3.064, 4.02], [3.332, 4.142, 1.848], [5.96, 9.155, 1.95], [10.851, 1.642, 5.883], [8.921, 9.39, 4.407], [0.279, 6.059, 0.781], [10.259, 7.885, 6.224], [6.978, 4.721, 9.261], [4.62, 4.49, 10.883], [10.474, 0.25, 8.318], [11.194, 3.375, 0.823], [4.906, 1.239, 4.202], [2.563, 6.625, 6.846], [4.837, 1.817, 1.558], [1.147, 7.656, 4.763], [7.218, 3.161, 0.68], [6.769, 3.405, 6.625], [3.715, 6.787, 2.695], [7.274, 7.105, 3.952], [6.809, 7.693, 9.662], [8.478, 10.382, 2.107], [8.839, 0.535, 10.599], [9.053, 3.556, 9.895], [5.636, 4.814, 2.481], [2.026, 3.486, 10.665], [10.47, 8.485, 0.605], [6.624, 11.103, 8.897], [9.152, 4.896, 1.907], [8.371, 9.68, 7.355], [11.208, 10.286, 5.602], [0.925, 4.424, 2.873], [2.208, 9.692, 0.79], [0.161, 3.121, 8.2], [9.954, 3.749, 4.483], [10.128, 7.256, 3.18], [1.987, 0.615, 6.969], [1.392, 10.357, 9.394], [3.087, 1.288, 9.356], [9.233, 4.327, 7.041], [2.655, 6.009, 0.297], [1.626, 3.472, 5.735], [7.4, 6.679, 6.51], [9.245, 2.004, 2.431], [9.035, 6.223, 10.877], [6.51, 5.992, 0.465], [0.176, 5.426, 6.104], [7.333, 9.814, 11.167], [1.935, 1.042, 0.572], [10.883, 11.186, 0.682]], "Ta": [[5.914, 7.496, 5.554], [2.639, 10.991, 10.656], [3.432, 8.471, 7.269], [6.55, 8.089, 0.23], [7.514, 8.868, 3.216], [4.877, 0.448, 8.613], [10.309, 3.473, 2.604], [0.653, 10.738, 7.32], [4.5, 5.783, 1.25], [1.587, 4.521, 1.032], [3.755, 3.169, 9.824], [9.322, 10.123, 0.37], [7.833, 4.626, 11.055], [10.798, 8.593, 4.441], [9.852, 6.778, 1.312], [0.651, 7.021, 6.868], [6.166, 1.82, 5.498], [8.589, 10.943, 8.643], [1.075, 0.003, 2.086], [4.966, 3.069, 2.922], [8.023, 3.45, 8.133], [11.123, 3.424, 6.406]]}}, "run_times": ["melt and quench on the learned potential PET-MAD-S 1.6 (with VASP's single points, to correct its pressure), 6 runs (102 atoms): 4,970 to 8,666 s each on 4 vCPUs (AMD EPYC, Intel Xeon).", "r²SCAN+rVV10 relaxation in VASP, 6 runs (102 atoms): 868 to 3,652 s each on 16 vCPUs (AMD EPYC, Intel Xeon).", "r²SCAN response to a field in VASP, 4 runs (102 atoms): 2,252 to 4,340 s each on 16 vCPUs (AMD EPYC, Intel Xeon).", "r²SCAN+rVV10 force constants in VASP, 4 runs (102 atoms): 817 to 1,927 s each on 16 vCPUs (AMD EPYC).", "r²SCAN+rVV10 elastic constants in VASP, with no result: 1,666 s on 16 vCPUs (AMD EPYC).", "HSE06 levels in VASP, 4 runs (102 atoms): 387 to 730 s each on 16 vCPUs (AMD EPYC).", "r²SCAN optical spectrum in VASP, 4 runs (102 atoms): 816 to 1,648 s each on 16 vCPUs (AMD EPYC, Intel Xeon).", "r²SCAN+rVV10 elastic constants in VASP, 5 runs (102 atoms): 1,815 to 3,000 s each on 16 vCPUs (AMD EPYC)."]}